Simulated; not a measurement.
{"formula": "Ru2NbIn", "space_group": "Fm-3m", "property": "optical response and colour of a metal", "method": {"name": "r²SCAN", "program": "dft", "known_error": "In our tests on 21 metals, its reflectance near 633 nm missed the measured one by 4 percentage points in the median, but by 19 to 28 in copper, TiN and AuAl₂, and in an earlier test by 38 in VN."}, "notes": ["The spectrum is that of independent particles, without local fields or spin–orbit coupling. The free electrons' damping isn't calculated, but taken as 0.1 eV. The transitions between bands are smeared by 0.1 eV, and their lifetimes, which would smooth peaks and dips, are left out.", "A reflectance is a flat surface's at normal incidence, and the colour is that of its mirror reflection in daylight. They and ε are means over polarisations. The film is free-standing and has that mean ε, and the sunlight is AM1.5G. The sphere is far smaller than the wavelength, and a value for a range is a mean over photon energy."], "caution": "Some of these results are doubtful; see the notes after them.", "structure": {"cell": {"a": 6.34}, "sites": [["Ru", "8c", 0.25, 0.25, 0.25], ["Nb", "4a", 0, 0, 0], ["In", "4b", 0.5, 0.5, 0.5]], "relaxed_in": "r²SCAN", "starting_structure": "a calculated one from the Open Quantum Materials Database"}, "values": {"unscreened_plasma_energy_of_free_electrons_eV": null, "lowest_plasmon_eV": null, "interband_onset_eV": null, "reflectance_percent": {"450 nm": 67, "550 nm": 56, "633 nm": 56, "650 nm": 56}, "permittivity_at_633_nm": {"ε1": 31, "ε2": 28}, "interband_ε2": {"0.5 eV": 8.5, "0.75 eV": 9.6, "1 eV": 14, "1.25 eV": 20, "1.5 eV": 22, "2 eV": 29, "3 eV": 40, "5 eV": 11}, "colour_CIELAB": {"L*": 80, "a*": 3, "b*": -8, "C*": 9}, "sunlight_absorbed_by_an_opaque_piece_percent": 43, "daylight_through_a_10_nm_film_percent": 11, "absorption_of_a_small_sphere_in_water_um2_per_um3": {"400 to 700 nm": 4.6, "700 to 1350 nm": 1.6}, "mean_interband_ε2_from_800_to_2500_nm": 15}, "ground_state": {"method": "r²SCAN", "program": "dft", "energy_above_hull_meV_per_atom": 0, "magnetic_order": "none"}, "notes_on_the_results": {"notes": ["In this method it is a semimetal, whose few free carriers depend on how the Fermi level is smeared. Their plasma energy comes out about 1.0 eV, which is too rough to count as a value, and the plasmon gets none either.", "Up to 8 eV, the mean ε₂ of the transitions between bands has a local peak of 56 at 2.7 eV. It is already over 1 at 0.3 eV, the lowest energy that is looked at, so no onset is given.", "The absorption of a small sphere of it in water has no strong, clear peak between 0.5 and 5 eV, but rises to 45 μm² per μm³ by 5 eV. The sphere's plasmon needs ε₁ near −3.5 and a small ε₂."]}, "run_times": {"this_property": ["r²SCAN single point with independent-particle optics (4 atoms, 1,024 k-points, 35 empty bands): 82 s on 4 vCPUs (AMD EPYC)."]}}